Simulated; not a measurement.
{"formula": "Ta6CrAl", "space_group": "Pm-3", "property": "orbital make-up of the electronic states", "method": {"name": "r²SCAN, with Löwdin's projections of the states", "program": "our DFT code", "known_error": "In our tests on 61 crystals, our DFT code and VASP agreed within 0.05 eV on a centre and 1 point on a share nine times in ten, but another choice of orbitals often changes a share by 10 to 60% of itself, and typically moves a centre by 0.1 eV, or by 0.3 for an early metal's d and 0.7 for a metal's p."}, "notes": ["Our DFT code projects the states on free atoms' orbitals, made orthogonal by Löwdin's method, and our own script averages over energy, so counts and shares are approximate.", "A shell's centre is the mean energy of the middle 80% of its filled states, over all its element's atoms, and its marks are the means around their 10% and 90% points. Its count includes its share of the bonds, so a formally empty shell has one too.", "Energies are from the Fermi level, and states are counted down to −17 eV. A shell may have gaps between its marks, so its centre is a mean and needn't be a level. Weight in a distant band can pull a mark far out, and the centre too.", "Densities of states are of both spins, and are converged to about 5%, except beside narrow peaks and in dips. Those at the Fermi level are averaged over about 0.1 eV, so beside a steep edge they take in its tail.", "The rest of the states lies in shells that aren't named, such as most elements' outer s, or in no orbital, as between the atoms. Most metals' empty p shells aren't projected on, so their neighbours' counts and shares take in part of that weight.", "These states are calculated without spin–orbit coupling, which would split Ta 5d.", "The remaining notes are on the crystal's structure and ground state.", "r²SCAN puts the magnetic metals Cr, Fe and Co too low in energy beside many of their compounds, so one that has been made can seem unstable, most of all where that element is among its competing phases.", "r²SCAN can give a metal moments that are too large, or that the real one lacks, and can choose the wrong order."], "values": {"filled_shells": {"Ta 5d": {"electrons_per_atom": 4.1, "centre_eV": -1.98, "lower_mark_eV": -4.1, "upper_mark_eV": -0.5}, "Cr 3d": {"electrons_per_atom": 5.0, "centre_eV": -1.77, "lower_mark_eV": -3.4, "upper_mark_eV": -0.6}, "Al 3p": {"electrons_per_atom": 2.4, "centre_eV": -2.98, "lower_mark_eV": -5.5, "upper_mark_eV": -1.0}}, "states_at_the_fermi_level_per_eV_per_atom": 0.7, "mean_states_per_eV_per_atom_in_ranges_from_the_fermi_level": {"−1.5 to 0 eV": 1.12, "−0.3 to 0 eV": 0.72, "0 to 0.3 eV": 0.71, "0 to 1.5 eV": 0.72}, "shares_at_the_fermi_level_percent": {"Ta 5d": 76, "Cr 3d": 10, "Al 3p": 3, "the rest": 12}, "states_at_the_fermi_level_per_eV_per_atom_of_its_element": {"Ta 5d": 0.71, "Cr 3d": 0.55, "Al 3p": 0.14}}, "structure": {"cell": {"a": 5.159}, "sites": [["Ta", "6f", 0.2471, 0, 0.5], ["Cr", "1a", 0, 0, 0], ["Al", "1b", 0.5, 0.5, 0.5]], "relaxed_in": "r²SCAN", "starting_structure": "a guess, made by putting other elements into a known structure and scaling its cell"}, "ground_state": {"method": "r²SCAN", "program": "our DFT code", "energy_above_hull_meV_per_atom": 56, "magnetic_order": "ferromagnetic"}, "notes_on_the_results": {"notes": ["Within 1.5 eV of the Fermi level the density of states, per eV and atom and averaged over about 0.1 eV, is highest (1.52) at −1.05 eV. It stays above half of that from −2.53 to −0.38 eV, which reaches beyond those 1.5 eV. Within 1.5 eV of the Fermi level it is lowest (0.44) at +0.35 eV."]}, "run_times": {"this_property": ["Our DFT code, r²SCAN single point with density of states (8 atoms, 7×7×7 k-mesh, 13×13×13 k-mesh for the density of states, spin-polarised): 21 s on 16 vCPUs (AMD EPYC)."]}}